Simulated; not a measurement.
{"formula": "Sc3WMn8", "space_group": "P1", "property": "magnetic moments under pressure", "method": {"name": "r²SCAN, from cells of slightly less and more volume with the shape and atoms relaxed, at 0 K", "program": "dft", "known_error": "In our tests of r²SCAN on three strongly magnetic metals, the net moment's fall with pressure was within 12% of the measured one in two of them, but three times too small in YFe₂, and in 29 crystals whose d ln m/d ln V was 1 or more, another meta-GGA found no magnetic order in half, and typically differed by a factor of two in the rest."}, "notes": ["r²SCAN can give V, Cr or Mn moments that are too large, or that the real metal lacks, and may then make it far too soft. In one test, on ten metals in which a third or more of the atoms were of those elements and had at least 1 μB, three bulk moduli were 24 to 43% below the measured ones, and the rest within 18%.", "The values leave out spin–orbit coupling.", "The remaining notes are on the crystal's structure and ground state.", "r²SCAN can give a metal moments that are too large, or that the real one lacks, and can choose the wrong order.", "r²SCAN's large moments on Mn made several metals' volumes over 5% too large in our tests."], "structure": {"cell": {"a": 5.114, "b": 5.114, "c": 8.855, "alpha": 73.31, "beta": 89.39, "gamma": 60.24}, "sites": [["Sc", "1a", 0, 0, 0], ["Sc", "1a", 0.1252, 0.7496, 0.379], ["Sc", "1a", 0.4948, 0.019, 0.5163], ["W", "1a", 0.6103, 0.7975, 0.8797], ["Mn", "1a", 0.0511, 0.3872, 0.7102], ["Mn", "1a", 0.0542, 0.3717, 0.1852], ["Mn", "1a", 0.0649, 0.889, 0.6974], ["Mn", "1a", 0.3109, 0.3895, 0.943], ["Mn", "1a", 0.5599, 0.8842, 0.1888], ["Mn", "1a", 0.5607, 0.3995, 0.7022], ["Mn", "1a", 0.5677, 0.3907, 0.1781], ["Mn", "1a", 0.8072, 0.3874, 0.4443]], "relaxed_in": "r²SCAN", "starting_structure": "a calculated one from the Alexandria database"}, "values": {"log_moment_slope_with_log_volume": 1.22, "hydrostatic_bulk_modulus_GPa": 73.5}, "ground_state": {"method": "r²SCAN", "program": "dft", "energy_above_hull_meV_per_atom": 84, "magnetic_order": "antiferromagnetic"}, "notes_on_the_results": {"notes": ["With 2% less and more volume (steps of 0.02 in ln V), and the shape and atoms relaxed, in the same magnetic order, the pressure changes by +1.51 and −1.43 GPa, which is a bulk modulus of 73.5 GPa. Each 1% of volume changes a by 0.30%, b by 0.34% and c by 0.34%, and the angles too.", "The integral of the spin density's size, which is 2.47 μB per atom, changes by −2.52% when squeezed and by +2.36% when stretched, so d ln m/d ln V is 1.22.", "The remaining notes are on the crystal's structure and ground state.", "The crystal's relaxation began in space group R3m with 12 atoms in the primitive cell, and didn't keep that symmetry."]}, "run_times": {"this_property": ["r²SCAN relaxation in a fixed cell, 9 runs (24 atoms, 240 k-points, spin-polarised): from 5.5 min (1 step) to 20 min (5 steps) on 16 vCPUs, summing to 2.0 h."]}}